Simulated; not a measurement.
{"formula": "Cs2PbCrBr6", "space_group": "I4/mmm", "property": "relaxed structure and formation energy", "method": {"name": "r²SCAN+U+rVV10 (U = 1 eV on Cr)", "program": "dft", "known_error": "On oxides and halides with a U in our tests, it missed measured formation enthalpies by 0.03 eV per atom and volumes by 2% on average. Its competing phases and elements may have used any of our builds. Put on one zero, their energies agreed within 0.13 meV per atom in nine of ten, but about one magnetic run in fifty ended in another state."}, "notes": ["A learned potential took the relaxation's first steps, and DFT finished it. No distortion of lower symmetry was looked for, except any that an order of spins or orbitals brings, so the crystal may be unstable against one.", "The values with spin–orbit coupling rest on a further run, with no atom moved and the spins started along c. All the others leave it out. In our tests on four compounds of Pb, formation energies lay 0.12 eV per atom below measured enthalpies on average without the coupling, and 0.03 below with it.", "The hull is built from a list of measured and predicted phases of these elements, in the same method. Most of those were relaxed by a learned potential and then loosely by DFT, which in a few left the potential's cell as it was.", "The energies of the metals with a U, and of O₂, F₂ and Cl₂, each have a shift that is fitted to measured formation enthalpies.", "A label such as Br1 counts that element's sites, in the structure's order.", "The formation energy is relative to bcc Cs, fcc Pb, Cr's fitted energy and solid Br₂.", "Our list of phases has no other structure of this formula, so none was compared.", "Its gap is called direct or indirect in the zone of the magnetic cell, which is twice as large as the crystal's primitive cell and folds its bands.", "In our tests on five chlorides and bromides, the gap in r²SCAN with a U was up to 1.5 eV too narrow.", "r²SCAN+U+rVV10 can choose the wrong magnetic order, or give one to a crystal that really has none.", "With a U, an order of the d orbitals can distort a crystal far more than it really does."], "caution": "Some of these results are doubtful; see the notes after them.", "values": {"formation_energy_eV_per_atom": -1.44, "energy_above_hull_meV_per_atom": 34, "band_gap_eV": 0.08, "gap_is_direct": false, "least_direct_gap_eV": 0.24, "density_g_per_cm3": 4.77, "volume_Å3_per_atom": 34.94, "magnetic_order": "antiferromagnetic", "kind_of_order_is_decided_in_this_method": false, "net_moment_μB_per_formula_unit": 0.0, "formation_energy_with_spin_orbit_eV_per_atom": -1.412, "band_gap_with_spin_orbit_eV": 0.0, "dimensions_of_bonding": 3, "is_polar": false, "nearest_neighbours_Å": {"Cr–Br": 2.53, "Pb–Br": 2.94, "Cs–Br": 3.94}, "neighbours": {"Cs": "12 Br (8 at 3.94 and 4 at 3.99 Å) [CsBr₁₂ cuboctahedron]", "Pb": "6 Br (4 at 2.94 and 2 at 2.96 Å) [PbBr₆ octahedron]", "Cr": "6 Br (2 at 2.53 and 4 at 2.69 Å) [CrBr₆ octahedron]", "Br1": "1 Cr at 2.53 Å, 1 Pb at 2.96 Å (Cr–Br–Pb 180°) and 4 Cs at 3.99 Å", "Br2": "1 Cr at 2.69 Å, 1 Pb at 2.94 Å (Cr–Br–Pb 180°) and 4 Cs at 3.94 Å"}, "lowest_mixture_of_other_formulas": [{"formula": "CsCrBr3", "space_group": "C2/c", "share_of_atoms": 0.5, "formation_energy_eV_per_atom": -1.456, "structure_is_from": "the Materials Project"}, {"formula": "CsPbBr3", "space_group": "Pnma", "share_of_atoms": 0.5, "formation_energy_eV_per_atom": -1.491, "structure_is_from": "the Materials Project"}], "energy_above_that_mixture_meV_per_atom": 34}, "structure": {"cell": {"a": 7.976, "c": 10.986}, "sites": [["Cs", "4d", 0, 0.5, 0.25], ["Pb", "2a", 0, 0, 0], ["Cr", "2b", 0, 0, 0.5], ["Br", "4e", 0, 0, 0.2693], ["Br", "8h", 0.2611, 0.2611, 0]], "relaxed_in": "r²SCAN+U+rVV10 (U = 1 eV on Cr)", "before_relaxation": {"source": "a calculated one from the Alexandria database", "space_group": "Fm-3m", "cell": {"a": 11.324}, "sites": [["Cs", "8c", 0.25, 0.25, 0.25], ["Pb", "4a", 0, 0, 0], ["Cr", "4b", 0.5, 0.5, 0.5], ["Br", "24e", 0.266, 0, 0]]}}, "notes_on_the_results": {"notes": ["The crystal's relaxation began in space group Fm-3m with 10 atoms in the primitive cell, and didn't keep that symmetry.", "Through its 6 Br, Pb shares corners with 6 Cr. Through its 6 Br, Cr shares corners with 6 Pb. That count leaves out Cs.", "The magnetic order is undecided, since the lowest states are too close to rank with confidence. The spins lie 7.9 Å or more apart and hardly couple, so they would be paramagnetic at all but the lowest temperatures.", "The starting structure's symmetry leaves electrons in a partly filled degenerate level, so strains that split it were tried too, and led to this state.", "Occupations of the d shells' natural orbitals, out of 1 for each spin, with U = 1 eV on Cr: Cr, majority 0.99 × 3, 0.96, 0.31 and minority 0.16, 0.10, 0.05 × 2, 0.04.", "The electrons with a U may settle in several states, and this is the lowest that a search found in this cell. The orbitals with a U have less symmetry than the starting structure, and the atoms were free to follow.", "With spin–orbit coupling it has no gap, as the valence and conduction bands overlap by at least 0.09 eV."]}, "run_times": {"relaxation_and_ground_state": ["The learned potential PET-OMat, first guess at the structure, which DFT may not use (10 atoms): 7 s on 4 vCPUs (AMD EPYC).", "r²SCAN+U+rVV10 single point, 18 runs (spin-polarised): from 10 s (10 atoms, 3×3×3 k-mesh) to 27 s (10 atoms, 128 k-points) on 4 vCPUs (Intel Xeon), summing to 5.3 min.", "r²SCAN+U+rVV10 single point, 8 runs (spin-polarised): from 4 s (10 atoms, 7×7×7 k-mesh) to 36 s (20 atoms, 150 k-points) on 16 vCPUs, summing to 2.3 min.", "r²SCAN+U+rVV10 search for the lowest filling of the orbitals, 3 runs (spin-polarised, light settings): from 25 s (20 atoms, 4 k-points) to 2.0 min (10 atoms, 2×2×2 k-mesh) on 4 vCPUs (Intel Xeon), summing to 3.9 min.", "r²SCAN+U+rVV10 relaxation (10 atoms, 5×5×5 k-mesh, spin-polarised, 6 steps): 78 s on 16 vCPUs (Intel Xeon).", "r²SCAN+U+rVV10 single point, 2 runs (20 atoms, 32 k-points, spin-polarised, light settings): 20 to 35 s each on 16 vCPUs (Intel Xeon).", "r²SCAN+U+rVV10 single point, 3 runs (10 atoms, 4×4×4 k-mesh, spin-polarised, light settings): 30 to 35 s each on 4 vCPUs (Intel Xeon), summing to 99 s.", "r²SCAN+U+rVV10 relaxation, 5 runs (spin-polarised): from 14 s (10 atoms, 128 k-points, 2 steps) to 31 s (20 atoms, 64 k-points, 2 steps) on 16 vCPUs (Intel Xeon), summing to 1.7 min.", "r²SCAN+U+rVV10 single point with band energies, 3 runs (20 atoms, spin-polarised): from 24 s (36 k-points, bands at 9 k-points) to 73 s (150 k-points, bands at 59 k-points) on 16 vCPUs (Intel Xeon), summing to 2.1 min.", "r²SCAN+U+rVV10+SOC single point with band energies (20 atoms, 36 k-points, bands at 9 k-points): 60 s on 16 vCPUs (Intel Xeon).", "Together these used 3.2 vCPU-hours."]}}